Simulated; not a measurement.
{"formula": "Er4Pt9Al24", "space_group": "P-1", "property": "surface energy and work function", "of": {"face": "(0 0 1)", "termination": "3 Al, with 3 Pt at 1.01 Å beneath it as cut"}, "method": {"name": "r²SCAN on a slab", "program": "our DFT code", "known_error": "In our r²SCAN tests, work functions were 0.2 eV too low on average and up to 0.7 (37 faces of 16 crystals), and five elements' mean surface energies within 21% of measurement; compounds' are untested."}, "notes": ["The surface stress is rough: in our test on one face of a metal, it went from 0.8 to 1.9 N/m with the mesh and the thickness.", "The cut breaks 18.6 Al–Al (2.91 to 2.95 Å) and 12.4 Pt–Al (2.54 to 2.55 Å) bonds per nm², for the two new faces together.", "The slab is bare and stoichiometric. A learned potential (PET-OMat) chose its cut and starting positions, from which r²SCAN relaxed it. A reconstruction may have been missed, and no other thickness was tried.", "The values leave out spin–orbit coupling.", "The remaining notes are on the crystal's structure and ground state.", "Er is calculated as trivalent, with its 4f electrons held in the core, so their moment and levels are left out. Its PAW file is pslibrary's, regenerated with an added f projector that was set by agreement with VASP.", "The ground state's values with spin–orbit coupling are our DFT code's without it, plus the changes that VASP finds in r²SCAN, since our DFT code can't add it with our PAW files that hold 4f electrons in the core."], "structure": {"cell": {"a": 7.473, "b": 7.475, "c": 13.064, "alpha": 79.07, "beta": 84.54, "gamma": 60.12}, "sites": [["Er", "2i", 0.0013, 0.7324, 0.8078], ["Er", "2i", 0.3319, 0.0624, 0.8077], ["Pt", "1a", 0, 0, 0], ["Pt", "2i", 0.0086, 0.1117, 0.6391], ["Pt", "2i", 0.3248, 0.454, 0.6379], ["Pt", "2i", 0.3282, 0.3283, 0.9999], ["Pt", "2i", 0.3332, 0.2044, 0.3609], ["Al", "2i", 0.0006, 0.352, 0.9447], ["Al", "2i", 0.0006, 0.1859, 0.441], ["Al", "2i", 0.0066, 0.5564, 0.3285], ["Al", "2i", 0.1306, 0.8081, 0.1844], ["Al", "2i", 0.3324, 0.6829, 0.9537], ["Al", "2i", 0.3334, 0.1468, 0.559], ["Al", "2i", 0.3323, 0.5209, 0.4388], ["Al", "2i", 0.3337, 0.9822, 0.0553], ["Al", "2i", 0.3345, 0.8829, 0.3287], ["Al", "2i", 0.336, 0.3979, 0.1831], ["Al", "2i", 0.3402, 0.7695, 0.6699], ["Al", "2i", 0.4582, 0.397, 0.8165]], "relaxed_in": "r²SCAN", "starting_structure": "a calculated one from the Materials Project", "slab": {"atoms": 37, "thickness_A": 12.8, "surface_cell": {"a": 7.47, "b": 7.48, "gamma": 60.1}}}, "values": {"surface_energy_J_per_m2": 1.4, "work_function_eV": 4.43, "tensile_surface_stress_averaged_over_directions_N_per_m": 0.5, "outer_atoms_move_out_from_slab_middle_A": {"Al": {"least": -0.32, "greatest": -0.16}}}, "ground_state": {"method": "r²SCAN", "program": "our DFT code", "energy_above_hull_meV_per_atom": 0, "magnetic_order_without_4f_moments": "none"}, "run_times": {"this_property": ["The learned potential PET-OMat, first guess at the structure, which DFT may not use (37 atoms): 21 s on 4 vCPUs (AMD EPYC).", "The learned potential PET-OMat, screening and relaxations of candidate slabs, 4 runs: from 57 s (at most 112 atoms, 1 face) to 4.9 min (at most 112 atoms, 12 faces) on 16 vCPUs, summing to 9.8 min.", "Our DFT code, r²SCAN relaxation in a fixed cell, 5 runs (cell with vacuum): from 88 s (37 atoms, 25 k-points, 4 steps) to 4.8 min (74 atoms, 15 k-points, 6 steps) on 16 vCPUs (Intel Xeon), summing to 16 min.", "Our DFT code, r²SCAN single point, 8 runs: from 84 s (37 atoms, 440 k-points) to 6.0 min (74 atoms, 40 k-points, cell with vacuum) on 16 vCPUs, summing to 31 min.", "Together these used 15 vCPU-hours.", "These runs were for 5 cuts of its faces together."]}}